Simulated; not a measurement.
{"title": "Selective deposition: a molecule's loss from a full layer of AcOH [acetic acid] on methylated amorphous SiO₂ (a model of SiOCH), with 2.8 Si–CH₃ and 1.4 OH per nm², by H₂O [water]", "notation": "A star marks what is bound to the surface. Where an atom or a bond is called the face's, it may be the layer's.", "scope": "Only a few sorts of loss were searched, and “the by-product” is whatever leaves the layer. No other isomer of what leaves was searched.", "series": [{"series": "Selective deposition: a molecule's loss from a layer of AcOH [acetic acid] on each surface, by H₂O [water]", "what_changes": "the surface"}, {"series": "Selective deposition: a molecule's loss from a layer of each inhibitor on methylated amorphous SiO₂ (a model of SiOCH), with 2.8 Si–CH₃ and 1.4 OH per nm², by H₂O [water]", "what_changes": "the inhibitor"}, {"series": "Selective deposition: a molecule's loss from a layer of AcOH [acetic acid] on methylated amorphous SiO₂ (a model of SiOCH), with 2.8 Si–CH₃ and 1.4 OH per nm², by each co-reactant", "what_changes": "the co-reactant"}], "method": {"slab": "The slab was cut from a glass that the learned potential PET-MAD-S 1.6 quenched from the melt, and that r²SCAN+rVV10 relaxed to zero stress. Its lower part is held, and the cut bonds there are capped with H or OH. That potential chose which silanols to condense, and CH₃ then took the place of four of the six OH that were left. One OH lies in the open, and the other is sheltered, on a Si that also bears a CH₃. r²SCAN+rVV10 relaxed that, and found none of a learned potential's annealed forms lower. It carries a layer of C₂H₃O₂ from AcOH, held by O–Si bonds, in place of some of the face's OH (AcOH + OH* → C₂H₃O₂* + H₂O), with 1 in the cell, or 0.7 per nm². Learned potentials proposed that packing, and it's full by our own criterion. For each sort of loss up to three molecules were tried, from the half that the potential finds better held (or the nearest pairs, for a disulfide), and the easiest is given. A weaker one may go sooner, and the last ones later. For this record DFT relaxed all but the 34 held atoms of the slab's 114 (Si₂₉C₆H₂₂O₅₇), in a periodic cell of 12.05 by 12.04 Å at 91° (1.45 nm²) that is 27.5 Å high.", "dft": "Plane-wave PAW DFT, with a cutoff of 540 eV (around which the plane waves fade out), the Γ point alone, Gaussian smearing of 0.01 eV and a dipole correction. Each gas is one molecule in a box, at the same cutoff. Structures were converged on r²SCAN+rVV10's own forces, to 0.03 eV/Å unless a doubt says otherwise, by our optimiser, in which a learned potential only chooses the next point. Each energy is then a single point with a search for lower electronic states, magnetic ones included. The values in HSE06-D3(BJ), optB88-vdW, rev-vdW-DF2 and ωB97M-V are such single points on r²SCAN+rVV10's structures, and not those methods' own minima or saddles.", "search_for_poses": "The bound state is the lowest unreacted one that the searches for reactions met, so only places near the reacting sites were tried.", "search_for_reactions": "The sorts of reaction were chosen by rule, from the molecule's groups and the face's sites. Each was searched with the potential PET-MAD (PET-MAD-S 1.6, learned from r²SCAN without spin), with D3(BJ) added, from many docked starts at a few sites of each kind, by climbing from half-made bonds and by driving them. DFT followed the likeliest paths of the likeliest sorts, going by their tops and by how firmly their products are held. A product is its own path's, and a lower one may lie at another site. A saddle has a negative curvature in DFT, and was followed down on both sides. No barrier was searched for between the gas, the bound state and a path's own start. A lower path, or another reaction altogether, may exist.", "warnings": "The optimiser's points go through the program's interface for dynamics, which can warn of a trajectory's energy whenever the search jumps to an unrelated structure. A real change of electronic state at a given structure shows against its single point, and is then listed as a doubt.", "states": "All of these are r²SCAN+rVV10's, unless a key names another method. An atom's number is its place in the cell, and a bonded neighbour is any atom within about 1.3 times the sum of the covalent radii, which at a saddle can be a mere contact. Energies count from the surface before the step, with any arriving gas far away. An imaginary wavenumber is from DFT's curvature along a direction that the optimiser's model gave, so its size is a lower limit. A slab's gap and edges are those of the whole thin slab at its k-points, surface states and underside included, so they aren't the material's own. Where a molecule has no bound empty level, its LUMO is a state of its box. The dipole is the whole cell's, and is positive where its positive end is on top. Lists of vibrations hold the other atoms still, and so can give a smaller imaginary one. Positions are those of the molecule and the atoms that hold it, with the vacuum along +z."}, "known_errors": ["This method's transition states missed our check against measurements: r²SCAN+rVV10 put 18 of 19, mostly of small molecules on silicon and metals, lower against the gas than experiments do, and was off by 0.38 eV on average (76% of their mean size, or 3.7 decades in a rate at 250 °C), and rev-vdW-DF2 by 0.30 eV (59%). A second check judged r²SCAN+rVV10's mean errors by pass marks that we fixed beforehand. Its measurements are mostly of small molecules, and its desorptions mostly of weakly bound ones, near 200 K. The 55 free-energy barriers to desorption from metals were 22% off, mostly too high, which passes, but is no better than guessing one value for all (rev-vdW-DF2 was 30% off, mostly too low, and misses). Without Au and Ag r²SCAN+rVV10's error is 32%, which would miss. The 31 on bare oxides and graphite were 18% off, which passes (rev-vdW-DF2 was 29% off, and misses). The 20 prefactors of desorption were 1.5 decades off, mostly too high, which only just passes, but is no better than guessing one value for all. The 16 free-energy barriers to a first reaction on metals were 26% off, mostly too low, which misses (rev-vdW-DF2 was 26% off, mostly too low, and misses). The 14 free-energy barriers to a layer's decomposition on metals were 51% off, mostly too high, which misses, and is no better than guessing one value for all (rev-vdW-DF2 was 50% off, and misses). The worst was four times too high, in a perfect layer that left its fragments no free site, and 3 more layers gave no value. The 10 chances that a precursor reacts at a collision were 4.2 decades off, too high in 8, which misses, and is no better than guessing one value for all (rev-vdW-DF2 was 4.0 decades off, too high in 8, and misses). About half of those references are our estimates from the dose that saturates a face, whereas the calculation is for its best site. The 12 chances that H₂ or CH₄ reacts at a collision with a metal were 1.6 decades off, too high in 12, which passes (rev-vdW-DF2 was 1.0 decades off, too high in 10, and passes). The 43 full layers' densities were 27% off, which misses. On metals the outcome was right for 42 of 43 molecules that react on heating, and 18 of 27 that leave whole, which misses. Another 5 of its slowest cases hadn't ended. No rate was checked for a precursor of Mo, Ru or Hf, on a native oxide, or for any precursor on a layer.", "Outside the rates, energies are electronic ones, extrapolated to no smearing, with no zero-point, thermal or entropy terms and no spin–orbit coupling. They hold for this slab and coverage, and the slab's size wasn't varied for this case.", "The layer is one small, perfect patch, and its neighbours' rearranging adds noise to every energy. A molecule beside a gap, a step or an earlier loss may go much sooner. One that has made further bonds to the face or to its neighbours, which this layer leaves out, may go much later.", "These are calculated steps on ideal slabs, and no forecast of whether or where a film grows, even where the methods agree. A rule that we built on such steps called 22 of 50 published cases of selective deposition rightly (44%), where always saying “no selectivity” gets 25.", "The SiOCH slab may not be in its lowest form. "], "doubts": ["This is one patch of 1.5 nm² of one glass, whose sites differ from each other and from other patches'. It has strained small rings, and hollows about 5 Å deep. Its methyls are all on top, where a real low-k film also has them inside, and often pores."], "binding": {"value": {"quantity": "adsorption energy, which is negative where it binds. With its sign turned it's the barrier to desorption, if none lies in the way of adsorption"}, "held_by": "2 hydrogen bonds between its H and the face's O", "shortest_distances_Å": {"its H to the face's O": 1.97}, "states": {"the surface alone": {"bonded_neighbours_Å": {"O77": "Si69 1.61, Si74 1.62", "O111": "C109 1.21"}, "bader_charges_e": {"O77": -1.68, "O111": -1.23}, "gap_eV": {"r²SCAN+rVV10": 5.8, "HSE06-D3(BJ)": 6.88}, "band_edges_from_the_vacuum_eV": {"r²SCAN+rVV10": {"highest_filled": -6.81, "lowest_empty": -1.01}, "HSE06-D3(BJ)": {"highest_filled": -7.73, "lowest_empty": -0.85}}, "dipole_e_Å": 0.18}, "the free molecule": {"bonded_neighbours_Å": {"O115": "H116 0.96, H117 0.96", "H116": "O115 0.96", "H117": "O115 0.96"}, "bader_charges_e": {"O115": -1.13, "H116": 0.57, "H117": 0.57}, "homo_lumo_gap_eV": {"r²SCAN+rVV10": 7.22, "HSE06-D3(BJ)": 7.97}}, "the bound molecule": {"bonded_neighbours_Å": {"O77": "Si69 1.62, Si74 1.63", "O111": "C109 1.21", "O115": "H117 0.96, H116 0.97", "H116": "O115 0.97", "H117": "O115 0.96"}, "bader_charges_e": {"O77": -1.68, "O111": -1.24, "O115": -1.21, "H116": 0.6, "H117": 0.59, "sum over the atoms from the gas": -0.03}, "gap_eV": {"r²SCAN+rVV10": 5.35, "HSE06-D3(BJ)": 6.56}, "dipole_e_Å": -0.01}}, "vibrations": {"method": "r²SCAN+rVV10, harmonic, with imaginary wavenumbers written as negative", "moving_atoms": "H2O3", "zero_point_energy_less_the_reactants_eV": 0.09, "wavenumbers_per_cm": [3780, 3680, 1664, 1152, 980, 540, 507, 433, 422, 417, 304, 227, 144, 106, 48]}, "positions_Å": "Si69 18.19 -0.80 14.40; Si74 19.40 1.87 14.91; O77 18.25 0.72 14.92; C109 12.40 1.05 16.02; O111 13.12 0.91 15.06; O115 15.72 2.01 15.77; H116 14.94 1.61 15.35; H117 16.45 1.45 15.50"}, "reactions": [{"sort": "the group's replacement by the co-reactant", "equation": "C₂H₃O₂* + H₂O → AcOH + OH*", "reacting_bonds": {"where_the_path's_search_began": "at a Si atom bonded to four O, for the first molecule that was tried", "bonds_to_form": ["H116–O111", "O115–Si71"], "bonds_to_break": ["O115–H116", "O110–Si71"]}, "outcome": "One saddle was found on the path.", "values": [{"quantity": "barrier, from the bound molecule to the highest saddle"}, {"quantity": "energy of the highest saddle, from the reactants apart", "eV": {"r²SCAN+rVV10": -0.05, "HSE06-D3(BJ)": 0.03, "optB88-vdW": -0.02, "rev-vdW-DF2": -0.02, "ωB97M-V": 0.1}, "agreement": "The slab's 5 methods with dispersion disagree on the sign, and span 0.15 eV, about a value near zero."}, {"quantity": "reaction energy with all the products on the surface, from the reactants apart", "eV": {"r²SCAN+rVV10": -0.51, "HSE06-D3(BJ)": -0.48, "optB88-vdW": -0.52, "rev-vdW-DF2": -0.44, "ωB97M-V": -0.48}, "agreement": "The slab's 5 methods with dispersion agree on the sign, and span 0.08 eV, or 16% of r²SCAN+rVV10's value."}, {"quantity": "reaction energy with the by-product in the gas, from the reactants apart", "eV": {"r²SCAN+rVV10": -0.01, "HSE06-D3(BJ)": -0.01, "optB88-vdW": 0.04, "rev-vdW-DF2": -0.05, "ωB97M-V": 0.04}, "agreement": "The slab's 5 methods with dispersion disagree on the sign, and span 0.09 eV."}, {"quantity": "desorption energy of the by-product, which includes the surface's relaxation afterwards, with no barrier searched for"}], "states": [{"state": "the path's start", "is": "a minimum", "energy_eV": -0.21, "lengths_Å": {"H116–O111": 1.59, "O115–Si71": 2.01, "O115–H116": 1.01, "O110–Si71": 1.71}}, {"state": "the saddle", "is": "a saddle", "energy_eV": -0.05, "lengths_Å": {"H116–O111": 1.11, "O115–Si71": 1.77, "O115–H116": 1.31, "O110–Si71": 1.85}, "angles_deg": {"O115–H116–O111": 155, "H116–O115–Si71": 110, "O110–Si71–O115": 83}, "imaginary_wavenumber_per_cm": 94, "bonded_neighbours_Å": {"Si71": "O78 1.66, O66 1.67, O65 1.67, O115 1.77, O110 1.85", "O110": "C109 1.28, Si71 1.85", "O111": "H116 1.11, C109 1.27", "O115": "H117 0.96, Si71 1.77", "H116": "O111 1.11"}, "bader_charges_e": {"Si71": 3.36, "O110": -1.35, "O111": -1.21, "O115": -1.36, "H116": 0.66}, "gap_eV": {"r²SCAN+rVV10": 5.34, "HSE06-D3(BJ)": 6.65}, "dipole_e_Å": 0.23}, {"state": "the path's end", "is": "a minimum", "energy_eV": -0.51, "lengths_Å": {"H116–O111": 0.98, "O115–Si71": 1.65, "O115–H116": 1.76, "O110–Si71": 3.08}, "bonded_neighbours_Å": {"Si71": "O65 1.61, O78 1.62, O66 1.63, O115 1.65", "O110": "C109 1.22", "O111": "H116 0.98, C109 1.33", "O115": "H117 0.96, Si71 1.65", "H116": "O111 0.98"}, "bader_charges_e": {"Si71": 3.36, "O110": -1.26, "O111": -1.2, "O115": -1.42, "H116": 0.64}, "gap_eV": {"r²SCAN+rVV10": 5.4, "HSE06-D3(BJ)": 6.46}, "dipole_e_Å": 0.1}, {"state": "the surface after the step", "is": "a minimum", "lengths_Å": {"O115–Si71": 1.62}, "bonded_neighbours_Å": {"Si71": "O78 1.61, O115 1.62, O65 1.62, O66 1.64", "O115": "H117 0.96, Si71 1.62"}, "bader_charges_e": {"Si71": 3.35, "O115": -1.43}, "gap_eV": {"r²SCAN+rVV10": 6.37, "HSE06-D3(BJ)": 7.38}, "band_edges_from_the_vacuum_eV": {"r²SCAN+rVV10": {"highest_filled": -7.67, "lowest_empty": -1.31}, "HSE06-D3(BJ)": {"highest_filled": -8.51, "lowest_empty": -1.13}}, "dipole_e_Å": -0.04}, {"state": "the leaving gas", "is": "a molecule of C₂H₄O₂", "lengths_Å": {"H116–O111": 0.97}, "bonded_neighbours_Å": {"O110": "C109 1.20", "O111": "H116 0.97, C109 1.36", "H116": "O111 0.97"}, "bader_charges_e": {"O110": -1.23, "O111": -1.15, "H116": 0.59}, "homo_lumo_gap_eV": {"r²SCAN+rVV10": 6.05, "HSE06-D3(BJ)": 7.23}}], "vibrations_at_its_top": {"method": "r²SCAN+rVV10, harmonic, with imaginary wavenumbers written as negative", "moving_atoms": "C2H5O3Si", "zero_point_energy_less_the_reactants_eV": 0.07, "wavenumbers_per_cm": [3835, 3167, 3117, 3038, 1904, 1677, 1488, 1452, 1447, 1378, 1275, 1200, 1062, 1037, 977, 931, 717, 653, 634, 614, 562, 487, 468, 431, 315, 283, 222, 219, 135, 120, 75, 52, -84]}, "positions_Å": {"the saddle": "O65 10.65 1.73 13.45; O66 10.64 -0.83 13.90; Si71 10.37 0.62 14.66; O78 8.80 1.12 14.85; C108 14.27 1.15 16.07; C109 12.89 0.61 16.02; O110 12.06 1.16 15.23; O111 12.59 -0.36 16.78; H112 14.99 0.36 16.28; H113 14.31 1.86 16.91; H114 14.52 1.68 15.16; O115 10.29 -0.07 16.29; H116 11.49 -0.46 16.67; H117 9.49 -0.57 16.46", "the surface after the step": "O65 10.75 1.82 13.42; O66 10.58 -0.80 13.88; Si71 10.31 0.69 14.49; O78 8.78 1.04 14.85; O115 11.25 0.76 15.81; H117 11.16 1.52 16.38"}}], "run_times": ["r²SCAN+rVV10 relaxation, with the learned potential PET-MAD choosing the steps, 5 runs (109 to 117 atoms): 41 to 167 s each on 16 vCPUs (AMD EPYC).", "r²SCAN+rVV10 single point, with a search for lower electronic states, 8 runs (109 to 117 atoms): 51 to 84 s each on 16 vCPUs (AMD EPYC).", "r²SCAN+rVV10 relaxation of a molecule in the DFT code, with the learned potential PET-MAD choosing the steps, 2 runs (3 to 8 atoms): 14 to 35 s each on 8 vCPUs (AMD EPYC).", "r²SCAN+rVV10 single point of a molecule in the DFT code, with a search for lower electronic states, 2 runs (3 to 8 atoms): 15 to 33 s each on 8 vCPUs (AMD EPYC).", "search for the step's paths with the learned potential PET-MAD and D3(BJ) (117 atoms): 5,480 s on 32 vCPUs (AMD EPYC).", "r²SCAN+rVV10 search for saddles and their ends in the DFT code, with the learned potential PET-MAD choosing the steps (117 atoms): 402 s on 16 vCPUs (AMD EPYC).", "anneals by molecular dynamics, and relaxations with a learned potential, and not DFT (109 atoms): 11 s on one shared H100.", "rev-vdW-DF2 single point of a molecule in the DFT code, with a search for lower electronic states, 2 runs (3 to 8 atoms): 9 to 24 s each on 8 vCPUs (AMD EPYC).", "optB88-vdW single point of a molecule in the DFT code, with a search for lower electronic states, 2 runs (3 to 8 atoms): 16 to 23 s each on 8 vCPUs (AMD EPYC).", "HSE06-D3(BJ) single point of a molecule in the DFT code, with a search for lower electronic states, 2 runs (3 to 8 atoms): 10 to 24 s each on 8 vCPUs (AMD EPYC).", "ωB97M-V single point of a molecule in the DFT code, with a search for lower electronic states, 2 runs (3 to 8 atoms): 44 to 104 s each on 8 vCPUs (AMD EPYC).", "rev-vdW-DF2 single point, with a search for lower electronic states (114 atoms): 50 s on 16 vCPUs (AMD EPYC).", "optB88-vdW single point, with a search for lower electronic states (114 atoms): 42 s on 16 vCPUs (AMD EPYC).", "HSE06-D3(BJ) single point, with a search for lower electronic states (114 atoms): 13 s on one H200.", "ωB97M-V single point, with a search for lower electronic states (114 atoms): 29 s on one H200.", "rev-vdW-DF2 single points on 4 structures in the DFT code, with a search for lower electronic states (117 atoms): 228 s on 16 vCPUs (AMD EPYC).", "optB88-vdW single points on 4 structures in the DFT code, with a search for lower electronic states (117 atoms): 166 s on 16 vCPUs (AMD EPYC).", "HSE06-D3(BJ) single points on 4 structures in the DFT code, with a search for lower electronic states (117 atoms): 51 s on one H200.", "ωB97M-V single points on 4 structures in the DFT code, with a search for lower electronic states (117 atoms): 137 s on one H200.", "r²SCAN+rVV10 force constants by finite differences in the DFT code, 6 runs (109 to 117 atoms): 159 to 642 s each on 16 vCPUs (AMD EPYC).", "r²SCAN+rVV10 force constants by finite differences in the DFT code, 2 runs (3 to 8 atoms): 57 to 282 s each on 8 vCPUs (AMD EPYC)."]}